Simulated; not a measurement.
{"formula": "Pd(O2)Cl2", "space_group": "P-1", "property": "refractive index and optical absorption", "method": {"name": "r²SCAN+rVV10 by independent particles, moved to HSE06's gap, without excitons, local fields, phonons or spin–orbit coupling", "program": "dft", "known_error": "We have no test on magnets, and in our tests on 54 other crystals with direct gaps over 1.2 eV, it missed the refractive index measured below the gap by 3% on average."}, "notes": ["Local fields, which are strong in an O–O pair, would lower the index most along its bond, and can halve the birefringence.", "The onsets share the error of HSE06's gap. We have no test on such magnets, and in our tests on 44 magnetic insulators of 3d metals HSE06 missed the measured gap by 0.7 eV on average.", "The remaining notes are on the crystal's structure and ground state.", "Where the moments lie on non-metals, the gap in r²SCAN+rVV10 can be far narrower than a hybrid functional's.", "r²SCAN+rVV10 can choose the wrong magnetic order, or give one to a crystal that really has none."], "caution": "Some of these results are doubtful; see the notes after them.", "values": {"refractive_index_at_long_wavelengths": 1.89, "electronic_permittivity": 3.56, "refractive_index_at_589_nm": 1.95, "refractive_index_at_589_nm_by_polarisation": {"at 24° from b": 1.73, "nearly perpendicular to the ab plane": 2.0, "at 3° from a": 2.11}, "birefringence_at_long_wavelengths": 0.328, "birefringence_at_589_nm": 0.38, "abbe_number": 17, "onset_of_direct_absorption_at_1_per_μm_eV": 3.16, "onset_above_band_gap_eV": 0.47, "onset_of_direct_absorption_at_10_per_μm_eV": 3.88, "direct_absorption_at_589_nm_per_μm": 0, "efficiency_of_an_ideal_solar_cell_0.5_μm_thick_by_direct_absorption_percent": 2.5}, "structure": {"cell": {"a": 3.36, "b": 3.776, "c": 8.948, "alpha": 80.76, "beta": 89.8, "gamma": 66.13}, "sites": [["Pd", "1a", 0, 0, 0], ["Cl", "2i", 0.4594, 0.0929, 0.8196], ["O", "2i", 0.1109, 0.8263, 0.5185]], "relaxed_in": "r²SCAN+rVV10", "starting_structure": "a calculated one from the Alexandria database"}, "ground_state": {"method": "r²SCAN+rVV10", "program": "dft", "energy_above_hull_meV_per_atom": 50, "magnetic_order": "antiferromagnetic"}, "notes_on_the_results": {"notes": ["Every transition is moved up by 1.49 eV, which makes the least direct gap 2.89 eV, as in HSE06. The band gap in HSE06 is 2.68 eV, and without phonons nothing is absorbed between the two.", "The transition across r²SCAN+rVV10's least direct gap is forbidden or nearly so: its Kane energy 2|p|²/m is under 0.01 eV. The first transition at that point whose mean Kane energy is 1 eV or more lies 2.32 eV higher.", "Some polarisation reaches 1 per μm at 3.13 eV, and at 3.26 eV all of them do, a spread of 0.13 eV. The first polarisation lies at 27° from b and the last at 25° from c, 76° apart.", "Up to 10 eV, the mean ε₂, smoothed by 0.1 eV, has 5 peaks, of which the lowest in energy and the most prominent are 1.3 at 4.0 eV, 7.6 at 5.3 eV, 4.4 at 7.2 eV and 3.3 at 9.2 eV.", "Sunlight (AM1.5G) offers 4.2 mA/cm² above the band gap of 2.68 eV, of which a film 500 nm thick on a mirror, with no reflection at its front, absorbs 1.2 by direct transitions. With only the radiative loss of a perfect absorber with that gap, a film's efficiency would be 2.5%. That is as uncertain as the absorption near the edge.", "The shift exceeds the gap that it corrects, so the strength of the absorption near the edge is uncertain. Where that absorption is strong, the index is uncertain too, even at long wavelengths. In a magnet one shift for all transitions is crude, and those within an ion's own shell, which colour many such crystals, are missing. Local fields would lower the index and the absorption most for light polarised perpendicular to its chains.", "The remaining notes are on the crystal's structure and ground state.", "The crystal's relaxation began in space group C2/m with 5 atoms in the primitive cell, and didn't keep that symmetry."]}, "run_times": {"this_property": ["HSE06 single point with band energies (10 atoms, 36 k-points, bands at 7 k-points, spin-polarised): 35 s on 16 vCPUs (Intel Xeon).", "r²SCAN+rVV10 single point with independent-particle optics (10 atoms, 224 k-points, 112-point k-mesh for the optics, 94 bands, k·p interpolation between the k-points, spin-polarised): 83 s on 16 vCPUs (Intel Xeon).", "r²SCAN+rVV10 single point with independent-particle optics (10 atoms, 224 k-points, 1 k-point for the optics, 25 empty bands, spin-polarised): 19 s on 16 vCPUs (AMD EPYC).", "Together these used 37 vCPU-minutes."]}}